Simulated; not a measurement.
{"formula": "Tl2MoCl6", "space_group": "I4/mmm", "property": "band gap and magnetic moments under pressure", "method": {"name": "r²SCAN+U+rVV10 (U = 2.7 eV on Mo), from cells of slightly less and more volume with the shape and atoms relaxed, at 0 K", "program": "dft", "known_error": "In our tests of r²SCAN on nine mostly stiff crystals without moments, the gap's dE/d ln V was on average 1.0 eV from the measured one and its dE/dP 7 meV per GPa, though a soft crystal's error per GPa can be many times that, and those tests say nothing of a magnet's slopes."}, "notes": ["The slopes leave out spin–orbit coupling, which can change them.", "The remaining notes are on the crystal's structure and ground state.", "r²SCAN+U+rVV10 can choose the wrong magnetic order, or give one to a crystal that really has none.", "With a U, an order of the d orbitals can distort a crystal far more than it really does."], "caution": "Some of these results are doubtful; see the notes after them.", "structure": {"cell": {"a": 6.79, "c": 10.158}, "sites": [["Tl", "4d", 0, 0.5, 0.25], ["Mo", "2a", 0, 0, 0], ["Cl", "4e", 0, 0, 0.2392], ["Cl", "8h", 0.247, 0.247, 0]], "relaxed_in": "r²SCAN+U+rVV10 (U = 2.7 eV on Mo)", "starting_structure": "a calculated one from the Materials Project"}, "values": {"gap_slope_with_pressure_meV_per_GPa": -86.5, "gap_slope_with_log_volume_eV": 2.1, "least_direct_gap_slope_with_log_volume_eV": 1.05, "log_moment_slope_with_log_volume": 0.05, "hydrostatic_bulk_modulus_GPa": 24.3}, "ground_state": {"method": "r²SCAN+U+rVV10", "program": "dft", "energy_above_hull_meV_per_atom": 0, "band_gap_eV": 0.93, "band_gap_with_spin_orbit_eV": 0.89, "magnetic_order": "antiferromagnetic"}, "notes_on_the_results": {"notes": ["With 2% less and more volume (steps of 0.02 in ln V), and the shape and atoms relaxed, in the same magnetic order, the pressure changes by +0.52 and −0.45 GPa, which is a bulk modulus of 24.3 GPa. Each 1% of volume changes a by 0.30% and c by 0.39%.", "The r²SCAN+U+rVV10 gap changes by −43 meV when squeezed and by +41 meV when stretched, so dE/d ln V is 2.10 eV and dE/dP is −86.5 meV per GPa.", "The least direct gap changes by −22 meV when squeezed and by +20 meV when stretched, so its dE/d ln V is 1.05 eV and its dE/dP is −43.2 meV per GPa.", "The integral of the spin density's size, which is 0.26 μB per atom, changes by −0.10% when squeezed and by +0.09% when stretched, so d ln m/d ln V is 0.05.", "Its elastic constants didn't settle whether the structure is mechanically stable, and these results are for it with its symmetry kept.", "The remaining notes are on the crystal's structure and ground state.", "The crystal's relaxation began in space group Fm-3m with 9 atoms in the primitive cell, and didn't keep that symmetry.", "The gap in r²SCAN+U+rVV10 may be too narrow, but a U on Mo or W can also open a gap in a crystal that is really a metal."]}, "run_times": {"this_property": ["r²SCAN+U+rVV10 relaxation in a fixed cell, 7 runs (18 atoms, 90 k-points, spin-polarised): from 24 s (1 step) to 49 s (5 steps) on 16 vCPUs (AMD EPYC), summing to 4.0 min.", "r²SCAN+U+rVV10 single point with band energies, 3 runs (18 atoms, 90 k-points, bands at 39 k-points, spin-polarised): 20 to 24 s each on 16 vCPUs (AMD EPYC), summing to 65 s.", "Together these used 82 vCPU-minutes."]}}